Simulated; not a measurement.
{"material": "amorphous SiO₂/largely crystalline HfO₂ with an oxide layer of Y", "family": "dipole layers between amorphous silica and largely crystalline hafnia", "design": {"dopant": "Y", "codopant": null, "share": 50}, "added_cations_1e14_per_cm2": {"Y": 7.26}, "method": "Learned potentials made this structure. NEP89 quenched the two films, and PET-MAD relaxed them, and then, with every mass set to 25 u, melted the middle of the stack at 5000 K, held it at 3200 K for 4.5 ps, cooled it to 1400 K in 9 ps and then to 100 K, and relaxed it. r²SCAN at 500 eV (PAW, Γ point, dipole correction) then relaxed it for up to 12 steps, towards 0.12 eV/Å. Atoms tagged 0 stayed where the potentials put them, and those tagged 2 moved as one body. The undoped stacks' and crystalline oxides' values were calculated beforehand in the DFT code, with the same PAW files. A threshold shift is the vacuum step of a blank, which is the same stack with a layer of HfO₂, less this stack's.", "check_against_measurements": "This method missed its check: for six elements, differences between mean shifts were 0.32 V off, where 0.25 was allowed and predicting no change gives 0.44. That supports a large change's direction, and not its size. The other quantities are unchecked. Measured with Y alone, in other stacks: −0.14 V for 0.1 nm of its oxide, and −0.22 V for 0.7 nm (Zheng et al., IEEE Transactions on Electron Devices, 2022).", "limits": "There is no silicon channel, gate metal or fixed charge, and the layer was put at the interface by hand. The potentials have no explicit long-range electrostatics. PET-MAD's energies favour large dipoles more than r²SCAN's do, so it probably exaggerates differences between layers. The slab's free faces can set its gap. The melt's height is fixed by an assumed volume for each oxide, which the added thickness mostly repeats.", "note": "This is one small glass. Its step scatters from glass to glass by 0.6 to 1.2 V, depending on the layer, so only the mean of many is a prediction. A state's shares are as the DFT code divides it among the atoms, and another division would give other shares.", "zero_of_the_shifts": "The blank only adds HfO₂ to HfO₂, which should shift nothing, yet its vacuum step lies 0.26 ± 0.05 V from that of the stack with no layer, for an unknown cause. So the zero of these shifts is unsure by about that much, and those from the blank were mostly more negative than the measured ones.", "threshold_shift_of_all_cells_V": {"mean": -0.468, "standard_error": 0.07, "cells": 128, "mean_from_the_stack_with_no_layer": -0.203}, "r2SCAN": {"vacuum_step_hafnia_less_silica_eV": -0.912, "slab_gap_eV": 4.224, "highest_filled_state_shares": {"Si": 0.0, "O": 0.94, "Hf": 0.04, "Y": 0.01}, "lowest_empty_state_shares": {"Si": 0.04, "O": 0.6, "Hf": 0.16, "Y": 0.2}, "threshold_shift_V": -0.631, "largest_force_left_eV_per_angstrom": 0.091, "dopants": {"Y": {"effective_coordination_number": 4.9, "oxygen_bond_angstrom": 2.245, "share_of_its_oxygens_on_Si": 0.43, "share_of_its_oxygens_on_Hf": 0.54}}, "Si_O_Si_bridges": 42, "oxygens_on_one_Si": 12, "O_O_bonds": 0}, "structure_from_the_learned_potentials": {"cell_angstrom": [10.5, 10.5, 29.0], "elements": "Si O Si Si Si O O O O Si O O Si O O O O O Si O O Si O O Si Si O Si O Si O O O O Si O O Si O Si O O O Si Si O Si Si Si O Si O O O Si O O O O O O O O Si O O O O O Si O O Hf O Hf O O O O O O Hf O O O Hf Hf O Hf O O Hf Hf Hf O O Hf O Hf O O Hf Hf Hf O Hf O O O Hf O O Hf Hf Hf O O O O O O Hf O O Hf O O O O O O O O O O Hf O O Hf Hf O O O O O Y O Y O O O O Y O O Y O O Y Y Y O O Y", "tags": "00001001110001000001110011011001110110111000011011000011100110111100100022121212221221212222211121112112212222112212212112211122222111111211111111111111111111111111", "positions_angstrom": [[8.664, 9.329, 6.159], [10.185, 8.838, 6.098], [7.684, 6.596, 6.012], [7.259, 2.282, 8.438], [8.719, 7.976, 11.478], [2.057, 10.131, 6.08], [5.978, 1.662, 7.644], [0.303, 2.745, 13.554], [4.579, 7.579, 11.829], [2.731, 2.337, 9.104], [9.453, 3.037, 5.165], [3.985, 9.291, 7.555], [4.941, 5.082, 6.185], [9.831, 9.144, 11.448], [10.035, 4.465, 7.414], [1.264, 8.725, 8.144], [8.048, 9.364, 7.679], [1.68, 3.224, 8.211], [7.469, 8.053, 8.479], [10.404, 1.668, 16.266], [3.336, 7.47, 9.236], [3.888, 8.995, 11.402], [6.226, 5.941, 5.669], [8.746, 0.332, 5.549], [5.243, 4.376, 9.102], [4.95, 5.986, 11.748], [8.416, 2.32, 7.323], [7.474, 1.553, 11.409], [4.091, 3.248, 9.37], [5.539, 1.998, 6.098], [4.389, 0.881, 5.828], [8.355, 4.078, 13.388], [8.331, 1.734, 14.466], [7.596, 1.469, 9.791], [3.386, 0.126, 6.87], [2.169, 2.008, 10.603], [0.793, 7.123, 10.082], [2.026, 5.938, 6.033], [8.051, 7.964, 12.983], [3.332, 9.685, 14.169], [6.735, 3.744, 8.942], [6.88, 1.986, 5.176], [7.811, 8.13, 5.411], [4.512, 8.522, 8.856], [0.859, 4.606, 8.328], [9.052, 1.856, 11.942], [9.196, 2.59, 13.42], [1.22, 8.806, 6.522], [0.291, 5.906, 10.99], [5.233, 5.497, 10.247], [9.922, 4.499, 5.785], [8.8, 5.603, 5.39], [1.813, 5.718, 7.634], [5.887, 7.891, 8.338], [6.674, 4.043, 13.048], [0.392, 4.699, 9.895], [3.822, 10.01, 12.616], [4.932, 5.23, 7.789], [3.539, 5.602, 5.567], [2.263, 9.051, 10.865], [6.981, 0.25, 12.136], [0.9, 5.006, 5.269], [4.726, 9.513, 10.119], [1.865, 8.125, 9.513], [7.873, 8.023, 10.064], [6.355, 5.564, 12.522], [4.967, 3.49, 5.874], [1.839, 7.519, 5.78], [4.593, 10.117, 15.057], [8.409, 1.913, 5.752], [7.998, 6.759, 7.627], [3.024, 1.074, 8.113], [6.246, 5.267, 22.309], [7.358, 3.517, 22.018], [4.9, 0.183, 19.75], [10.079, 0.015, 21.821], [8.218, 0.491, 18.682], [7.688, 1.768, 23.832], [3.708, 5.219, 12.382], [4.88, 1.764, 23.784], [10.078, 3.51, 21.817], [3.582, 0.014, 23.408], [3.629, 4.976, 19.59], [2.11, 0.014, 22.016], [7.36, 0.019, 22.019], [2.023, 8.886, 18.466], [0.994, 1.764, 22.298], [8.499, 3.359, 18.102], [0.996, 8.764, 22.3], [2.438, 8.765, 23.83], [2.437, 1.767, 23.824], [8.834, 3.514, 23.406], [0.996, 5.263, 22.299], [10.066, 3.666, 19.42], [0.79, 8.804, 20.194], [8.866, 5.555, 19.247], [6.247, 8.768, 22.307], [3.032, 5.149, 16.492], [7.411, 5.181, 17.849], [3.045, 2.271, 16.281], [4.83, 0.017, 21.824], [5.042, 6.874, 19.659], [2.197, 5.533, 18.327], [8.833, 0.017, 23.407], [7.69, 5.266, 23.835], [4.211, 0.681, 16.746], [10.132, 1.765, 23.777], [4.88, 5.266, 23.783], [2.108, 7.014, 22.017], [6.244, 1.768, 22.308], [0.192, 9.837, 17.836], [3.091, 10.014, 19.596], [3.582, 7.014, 23.409], [3.58, 3.514, 23.408], [9.832, 10.434, 19.611], [10.077, 7.013, 21.817], [4.88, 8.764, 23.78], [6.16, 5.176, 20.14], [2.437, 5.264, 23.829], [4.113, 1.842, 18.701], [5.778, 3.863, 14.348], [8.836, 7.015, 23.408], [7.69, 8.771, 23.834], [0.182, 1.792, 19.958], [4.987, 3.458, 19.562], [8.019, 5.774, 16.098], [4.829, 7.015, 21.824], [10.132, 5.263, 23.774], [4.829, 3.515, 21.825], [2.109, 3.516, 22.012], [10.132, 8.76, 23.776], [8.781, 8.549, 19.561], [6.375, 6.942, 18.156], [5.844, 8.748, 20.15], [0.877, 3.991, 17.942], [10.072, 7.059, 19.74], [0.815, 5.282, 20.159], [7.358, 7.018, 22.024], [0.609, 10.437, 15.888], [4.493, 3.611, 15.874], [5.43, 10.09, 17.909], [1.13, 5.454, 12.272], [2.008, 0.188, 14.241], [3.394, 7.346, 18.591], [2.854, 3.821, 14.301], [7.811, 9.986, 14.002], [7.844, 9.943, 16.143], [7.949, 1.612, 16.759], [9.352, 6.414, 11.553], [0.858, 7.083, 18.152], [5.602, 4.163, 17.653], [2.467, 9.914, 16.752], [8.994, 6.098, 14.253], [2.807, 8.164, 14.258], [5.705, 1.949, 16.247], [2.228, 3.53, 12.266], [6.073, 1.834, 20.266], [10.059, 9.893, 14.216], [0.627, 10.473, 12.396], [7.284, 8.984, 18.015], [1.164, 3.432, 15.782], [6.607, 2.895, 11.896], [0.415, 5.531, 14.966], [2.402, 6.065, 14.27]]}, "structure_after_r2SCAN": {"cell_angstrom": [10.5, 10.5, 29.0], "elements": "Si O Si Si Si O O O O Si O O Si O O O O O Si O O Si O O Si Si O Si O Si O O O O Si O O Si O Si O O O Si Si O Si Si Si O Si O O O Si O O O O O O O O Si O O O O O Si O O Hf O Hf O O O O O O Hf O O O Hf Hf O Hf O O Hf Hf Hf O O Hf O Hf O O Hf Hf Hf O Hf O O O Hf O O Hf Hf Hf O O O O O O Hf O O Hf O O O O O O O O O O Hf O O Hf Hf O O O O O Y O Y O O O O Y O O Y O O Y Y Y O O Y", "tags": "00001001110001000001110011011001110110111000011011000011100110111100100022121212221221212222211121112112212222112212212112211122222111111211111111111111111111111111", "positions_angstrom": [[8.664, 9.329, 6.159], [10.185, 8.838, 6.098], [7.684, 6.596, 6.012], [7.259, 2.282, 8.438], [8.777, 8.002, 11.422], [2.057, 10.131, 6.08], [5.978, 1.662, 7.644], [0.318, 2.745, 13.408], [4.658, 7.652, 11.789], [2.713, 2.323, 9.106], [9.453, 3.037, 5.165], [3.985, 9.291, 7.555], [4.941, 5.082, 6.185], [9.88, 9.166, 11.316], [10.035, 4.465, 7.414], [1.264, 8.725, 8.144], [8.048, 9.364, 7.679], [1.68, 3.224, 8.211], [7.469, 8.053, 8.479], [10.385, 1.712, 16.112], [3.35, 7.457, 9.223], [3.914, 9.045, 11.364], [6.226, 5.941, 5.669], [8.746, 0.332, 5.549], [5.23, 4.381, 9.109], [5.011, 6.056, 11.713], [8.416, 2.32, 7.323], [7.448, 1.56, 11.362], [4.048, 3.277, 9.428], [5.539, 1.998, 6.098], [4.389, 0.881, 5.828], [8.41, 4.111, 13.272], [8.308, 1.793, 14.366], [7.612, 1.445, 9.754], [3.386, 0.126, 6.87], [2.117, 1.948, 10.577], [0.832, 7.095, 10.041], [2.026, 5.938, 6.033], [8.116, 8.009, 12.92], [3.278, 9.747, 14.05], [6.715, 3.732, 8.941], [6.88, 1.986, 5.176], [7.811, 8.13, 5.411], [4.512, 8.522, 8.856], [0.859, 4.606, 8.328], [9.037, 1.818, 11.875], [9.21, 2.608, 13.323], [1.22, 8.806, 6.522], [0.319, 5.902, 10.964], [5.258, 5.528, 10.22], [9.922, 4.499, 5.785], [8.8, 5.603, 5.39], [1.813, 5.718, 7.634], [5.887, 7.891, 8.338], [6.734, 4.097, 12.952], [0.38, 4.679, 9.886], [3.838, 10.098, 12.533], [4.932, 5.23, 7.789], [3.539, 5.602, 5.567], [2.287, 9.07, 10.82], [6.893, 0.275, 12.064], [0.9, 5.006, 5.269], [4.735, 9.557, 10.072], [1.886, 8.124, 9.502], [7.876, 8.015, 10.05], [6.434, 5.629, 12.446], [4.967, 3.49, 5.874], [1.839, 7.519, 5.78], [4.544, 10.106, 14.958], [8.409, 1.913, 5.752], [7.998, 6.759, 7.627], [3.024, 1.074, 8.113], [6.251, 5.298, 22.106], [7.363, 3.548, 21.816], [4.902, 0.226, 19.564], [10.084, 0.046, 21.618], [8.208, 0.516, 18.538], [7.694, 1.799, 23.63], [3.77, 5.301, 12.354], [4.885, 1.796, 23.582], [10.083, 3.541, 21.614], [3.587, 0.046, 23.205], [3.644, 5.034, 19.406], [2.115, 0.045, 21.813], [7.365, 0.05, 21.817], [1.999, 8.907, 18.253], [1.0, 1.795, 22.095], [8.482, 3.373, 17.95], [1.001, 8.796, 22.098], [2.443, 8.797, 23.628], [2.442, 1.798, 23.621], [8.839, 3.546, 23.203], [1.001, 5.294, 22.096], [10.07, 3.692, 19.226], [0.81, 8.823, 19.992], [8.873, 5.573, 19.087], [6.252, 8.8, 22.104], [3.061, 5.191, 16.339], [7.399, 5.203, 17.726], [3.025, 2.308, 16.157], [4.835, 0.048, 21.622], [5.023, 6.899, 19.462], [2.19, 5.571, 18.157], [8.838, 0.048, 23.205], [7.696, 5.297, 23.632], [4.149, 0.696, 16.614], [10.137, 1.797, 23.575], [4.886, 5.297, 23.581], [2.114, 7.046, 21.814], [6.249, 1.799, 22.106], [0.163, 9.855, 17.651], [3.092, 10.078, 19.311], [3.588, 7.045, 23.206], [3.585, 3.546, 23.205], [9.833, 10.466, 19.427], [10.082, 7.045, 21.614], [4.885, 8.795, 23.578], [6.178, 5.208, 19.932], [2.442, 5.296, 23.627], [4.081, 1.901, 18.556], [5.828, 3.925, 14.242], [8.841, 7.046, 23.206], [7.695, 8.802, 23.632], [0.19, 1.823, 19.76], [4.976, 3.488, 19.393], [8.044, 5.798, 15.985], [4.834, 7.046, 21.622], [10.137, 5.294, 23.571], [4.834, 3.546, 21.623], [2.114, 3.548, 21.81], [10.137, 8.791, 23.574], [8.79, 8.57, 19.388], [6.349, 6.97, 17.967], [5.833, 8.781, 19.946], [0.879, 4.024, 17.762], [10.074, 7.085, 19.547], [0.834, 5.322, 19.961], [7.363, 7.049, 21.822], [0.55, 10.481, 15.714], [4.498, 3.616, 15.727], [5.491, 10.195, 17.729], [1.19, 5.457, 12.216], [1.976, 0.279, 14.086], [3.375, 7.382, 18.399], [2.888, 3.819, 14.176], [7.802, 10.021, 13.889], [7.888, 9.959, 16.009], [7.877, 1.632, 16.639], [9.392, 6.431, 11.519], [0.836, 7.103, 17.934], [5.622, 4.154, 17.488], [2.417, 9.936, 16.545], [9.034, 6.146, 14.166], [2.724, 8.233, 14.071], [5.652, 1.945, 16.06], [2.321, 3.569, 12.164], [6.088, 1.873, 20.061], [10.038, 9.984, 14.023], [0.611, 10.614, 12.218], [7.284, 9.001, 17.865], [1.167, 3.444, 15.628], [6.63, 2.94, 11.809], [0.449, 5.549, 14.851], [2.443, 6.105, 14.196]]}, "run_times": ["melt and quench of 2 cells with the learned potential PET-MAD, 64 runs (164 atoms): 2,638 to 8,267 s each on 4 vCPUs (AMD EPYC, Intel Xeon).", "r²SCAN relaxation, 128 runs (164 atoms): 107 to 719 s each on 16 vCPUs (AMD EPYC, Intel Xeon).", "HSE06 single point, 4 runs (164 atoms): 399 to 619 s each on 16 vCPUs (AMD EPYC, Intel Xeon)."]}